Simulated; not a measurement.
{"formula": "ZnMnSnF6", "space_group": "P-31c", "property": "surface energy and band edges", "of": {"face": "(0 0 0 1)", "termination": "half a plane of Sn, with 3 F at 1.42 Å beneath it as cut"}, "method": {"name": "r²SCAN+U (U = 1.7 eV on Mn) on a slab", "program": "dft"}, "notes": ["The cut leaves half of one plane on each side, and a face that ends in a whole plane can have very different values.", "The cut breaks 11.6 Sn–F (2.42 Å) bonds per nm², for the two new faces together.", "With a U, the d or f electrons at a face may have several states, and no other was sought.", "The slab is bare and stoichiometric. A learned potential (PET-OMat) chose its cut and starting positions, from which r²SCAN+U relaxed it.", "The values leave out spin–orbit coupling.", "The remaining notes are on the crystal's structure and ground state.", "In our tests on five chlorides and bromides, the gap in r²SCAN with a U was up to 1.5 eV too narrow. We have tested no fluoride, whose gap may be several eV too narrow.", "r²SCAN+U can choose the wrong magnetic order, or give one to a crystal that really has none."], "caution": "Some of these results are doubtful; see the notes after them.", "values": {"surface_energy_J_per_m2": null, "ionisation_energy_eV": null, "electron_affinity_eV": null}, "structure": {"cell": {"a": 5.462, "c": 10.104}, "sites": [["Zn", "2c", "1/3", "2/3", 0.25], ["Mn", "2d", "2/3", "1/3", 0.25], ["Sn", "2b", 0, 0, 0], ["F", "12i", 0.0118, 0.3645, 0.1401]], "relaxed_in": "r²SCAN+U (U = 1.7 eV on Mn)", "starting_structure": "a calculated one from the Alexandria database", "slab": {"atoms": 72, "thickness_A": 20.2, "surface_cell": {"a": 5.46, "b": 9.46, "gamma": 90.0}}}, "ground_state": {"method": "r²SCAN+U", "program": "dft", "energy_above_hull_meV_per_atom": 60, "magnetic_order": "ferromagnetic", "kind_of_order_is_decided_in_this_method": false}, "notes_on_the_results": {"notes": ["More than 3.5 Å below the face, neighbouring atoms move 1.0 Å against each other as the slab relaxes, so it may no longer be a piece of this crystal. So its figures are unreliable, and none is given as a value.", "The remaining notes are on the crystal's structure and ground state.", "The magnetic order is undecided, since the lowest states are too close to rank with confidence.", "The gap depends on the order: in r²SCAN+U and on the same k-points, another state, with opposed spins and no net moment, has a gap that is 0.27 eV wider."], "on_the_method": {"known_error": "None applies, since it gives no value."}}, "run_times": {"this_property": ["The learned potential PET-OMat, first guess at the structure, which DFT may not use (18 atoms): 8 s on 4 vCPUs (AMD EPYC).", "The learned potential PET-OMat, screening and relaxations of candidate slabs, 4 runs: from 75 s (at most 96 atoms, 1 face) to 6.6 min (at most 96 atoms, 12 faces) on 16 vCPUs, summing to 13 min.", "r²SCAN+U relaxation in a fixed cell, 6 runs (6 k-points, spin-polarised, cell with vacuum): from 45 s (54 atoms, 7 steps) to 2.4 min (72 atoms, 16 steps) on 16 vCPUs (AMD EPYC), summing to 11 min.", "r²SCAN+U single point, 9 runs (spin-polarised): from 18 s (36 atoms, 36 k-points) to 1.8 min (90 atoms, 8 k-points, cell with vacuum) on 16 vCPUs (AMD EPYC), summing to 6.6 min.", "r²SCAN+U single point, 2 runs (18 atoms, spin-polarised): 29 s (48 k-points) and 31 s (56 k-points) on 4 vCPUs (AMD EPYC).", "r²SCAN+U single point with band energies, 2 runs (90 atoms, 8 k-points, bands at 22 k-points, spin-polarised, cell with vacuum): 2.2 to 3.2 min each on 16 vCPUs (AMD EPYC).", "r²SCAN+U single point with band energies (18 atoms, 32 k-points, bands at 1 k-point, spin-polarised): 8 s on 4 vCPUs (AMD EPYC).", "HSE06 single point with band energies (18 atoms, 32 k-points, bands at 1 k-point, spin-polarised): 56 s on 16 vCPUs (AMD EPYC).", "HSE06 single point, 2 runs (54 atoms, spin-polarised, cell with vacuum): 2.6 min (3 k-points) and 4.4 min (6 k-points) on 16 vCPUs (AMD EPYC).", "Together these used 12 vCPU-hours.", "These runs were for 4 cuts of its faces together."]}}